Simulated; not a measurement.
{"title": "Later ligand exchange, on amorphous SiO₂ with 4.1 OH per nm²: first Nb(OEt)₅ monomer binds at O–H and loses OEt as EtOH; and in this step the grafted group loses OEt as EtOH to another O–H", "sort": "later ligand exchange", "process": "Steps of this sort occur in a precursor's half-cycle of atomic layer deposition. These molecules and this surface are one of many combinations that were calculated for comparison, and need not be a working process.", "equation": "O–H* + O–Nb(OEt)₄* → (O)₂Nb(OEt)₃* + EtOH", "notation": "A star marks what is bound to the surface. The atoms before a grafted atom count the surface's hydrogens that its ligands have taken, and it may be bonded to more. OEt is ethoxo.", "surface": "amorphous SiO₂ with 4.1 OH per nm², carrying the product of O–H* + Nb(OEt)₅ → O–Nb(OEt)₄* + EtOH. Its Nb atom is bonded to one O and one OH of the face's own", "molecules": ["Nb(OEt)₅, pentaethoxoniobium", "EtOH, ethanol"], "series": [{"series": "on amorphous SiO₂ with 4.1 OH per nm²: first M(OEt)₅ binds at O–H and loses OEt as EtOH; and in this step the grafted group loses OEt as EtOH to another O–H", "what_changes": "the central atom M", "here": "Nb"}, {"series": "on amorphous SiO₂ with 4.1 OH per nm²: first NbL₅ binds at O–H and loses L as HL; and in this step the grafted group loses L as HL to another O–H", "what_changes": "the ligand L", "here": "OEt"}], "method": {"slab": "The slab was cut from a glass that the learned potential PET-MAD-S 1.6 quenched from the melt, and that r²SCAN+rVV10 relaxed to zero stress. Its lower part is held, and the cut bonds there are capped with H or OH. That potential chose which silanols to condense, and annealed the top, and r²SCAN+rVV10 then chose among several forms. This is one patch of 1.5 nm² of one glass, whose sites differ from each other and from other patches'. It has strained small rings, and hollows about 5 Å deep. The first exchange was kept to silanols with another Si's within 3.2 Å, so that a second is in reach. For this record DFT relaxed all but the 34 held atoms of the slab's 133 (NbSi₂₉C₈H₃₁O₆₄), in a periodic cell of 12.05 by 12.04 Å at 91° (1.45 nm²) that is 27.5 Å high. Any DFT that went into making the slab beforehand, as for its lattice constants, was done in our DFT code, another plane-wave PAW code.", "dft": "Plane-wave PAW DFT in VASP 6.6.1, with a cutoff of 500 eV, the Γ point alone, Gaussian smearing of 0.01 eV and a dipole correction. Each gas is one molecule in a box, at the same cutoff. The PAW datasets are VASP's C_GW_new, H_GW, Nb_sv_GW, O_GW_new and Si, whose projectors are applied in real space on slabs. Structures were converged on r²SCAN+rVV10's own forces, to 0.03 eV/Å unless a doubt says otherwise, by our optimiser, in which a learned potential only chooses the next point. Each energy is then a single point from a fresh start, with its total moment held at a whole number. Where a closed shell on a slab had orbitals that polarise easily, or a narrow gap, a start with opposed moments was tried too, and a triplet if that won, if the gap was narrow or, in r²SCAN+rVV10, if one atom had filled and empty levels close together. A molecule with a small gap was tried at other total moments. Other methods began from r²SCAN+rVV10's moments, and on a slab kept an open shell's total. The lowest state is given, and that search can miss a lower one. The values in HSE06-D3(BJ), rev-vdW-DF2 and RPBE are such single points on r²SCAN+rVV10's structures, and not those methods' own minima or saddles. RPBE has no dispersion term, so can put a state that dispersion binds, as it does a large adsorbed molecule, far too high. Short launches in RPBE start each run, seed its spins, and print the charges of r²SCAN+rVV10's orbitals, which they then hold still. Their energies and forces, of which VASP can warn, aren't used.", "search": "Paths were searched with the potential PET-MAD (PET-MAD-S 1.6, learned from r²SCAN without spin), with D3(BJ) added. From 15 choices of reacting atoms it relaxed 224 poses with the bonds half made, tried to climb from 32 of them to saddles, and drove the bonds from 20 other starts, and found 45 paths, repeats included. The choices were of these sorts: at an OH bonded to one Nb and one Si, with that group's own hydrogen; at an OH bonded to one Si, with that group's own hydrogen; at an OH bonded to one Nb and one Si, with the proton of a neighbour, an OH bonded to one Si. A second learned potential made 192 further searches for saddles. The path that is given began as the second potential's proposal. 8 of the lowest paths were then tried in DFT. The record gives one that runs downhill from the gas if there is one, and otherwise the lowest, preferring those without side reactions. Each saddle has a negative curvature in DFT, and was followed down on both sides. A lower path, or another reaction altogether, may exist.", "clusters": "A value “on a cluster” is the slab's in HSE06-D3(BJ), plus the named method's less HSE06-D3(BJ)'s on C2H13NbO6Si, which is cut from each structure around the reacting atoms, with H on its 7 cut bonds. A gas is its own cluster. Those runs are PySCF's, all-electron and scalar-relativistic (X2C), with density fitting and no counterpoise correction. The functionals are in x2c-TZVPPall with added diffuse functions, and the VV10 and rVV10 terms are evaluated on densities that were converged without them. CCSD(T) is on restricted Hartree–Fock orbitals in x2c-TZVPPall, with a frozen core, and without the empty natural orbitals that MP2 and HSE06 hardly fill. MP2 adds those orbitals and the step to x2c-QZVPPall with diffuse functions, without extrapolating. Whatever the cluster leaves out, such as most of a molecule's binding by dispersion, stays the hybrid's. As a test of the cut, the change from r²SCAN+rVV10 to HSE06-D3(BJ) in the barrier differs by 0.04 eV between cluster and slab, or 11% of that value. In six other cases, ωB97M-V's values on a cluster lay a mean 0.07 eV (6%) from its values on the whole slab in our DFT code, mostly binding more, and 0.19 eV (25%) for one adsorption.", "zero_point_terms": "They are harmonic, from the vibrations of 16 atoms at and around the reacting bonds, with all the others held. Each is for r²SCAN+rVV10's own states, and needn't suit a method whose value is between others. DFT's are from central differences of 0.03 Å, which soften the turning of an X–H, so that a free H₂'s or HF's reads up to about 200i cm⁻¹. "}, "known_errors": ["This sort of step missed our check against measurements. Against 4 measured apparent activation energies, of silanes with silica's OH and of water with Al–CH₃, with zero-point terms added, r²SCAN+rVV10 was off by 0.27 eV on average (31% of their mean size), and too low in 2. On the same structures the error was 0.26 eV (30%) in HSE06-D3(BJ), 0.28 eV (33%) in rev-vdW-DF2, 0.48 eV (56%) in RPBE. Of 5 differences over 0.3 eV between those cases, r²SCAN+rVV10 had the right sign in 3, and was off by 0.45 eV (55%) on average. One reference was measured in supercritical CO₂, and one is our slope through two measured rates. No barrier of a metal precursor, or on a nitride, was checked. As a rough test of energies, one molecule's ligand exchanges in r²SCAN+rVV10 released this share of a whole cycle's measured heat, which includes the film's condensation: 72% for Al₂O₃. These checks, and any counts of repeated searches, are from calculations in our DFT code, another code. On our DFT code's structures for 81 cases, VASP's barriers and energies differed from that code's by a mean 0.016 eV in r²SCAN+rVV10 (1.4% of their mean size), by 0.009 eV or less in HSE06-D3(BJ) and RPBE (under 1%), and by 0.031 eV in rev-vdW-DF2 (3%). In the 38 quickest of 64 cases that were repeated whole, r²SCAN+rVV10's values differed by a median 0.013 eV (1%). But three of those searches ended with another path or site, and had values up to fourfold, or 1.5 eV, apart.", "In 97 random steps of this kind, searched with one potential, a second search with twice the tries found a path more than 0.1 eV lower, or one with no barrier, in 16, where barriers averaged 0.9 eV. Three slower ones hadn't ended, and neither search can find a mechanism that wasn't among its routes.", "In our DFT code, a finer k-mesh moved barriers and reaction energies by under 0.01 eV on average (under 1%), and by 0.17 eV at most.", "Energies are electronic ones, extrapolated to no smearing, with no zero-point, thermal or entropy terms and no spin–orbit coupling. They hold for this slab and coverage, and the slab's size wasn't varied for this case."], "reacting_bonds": {"site_and_mechanism": "at an OH bonded to one Nb and one Si, with that group's own hydrogen", "bonds_to_form": ["H98–O112"], "bonds_to_break": ["O96–H98"], "bonds_free_to_break_or_stay": ["Nb101–O112"]}, "outcome": "One saddle was found on the path. The path's largest rise is from the path's end to the products apart.", "values": [{"quantity": "barrier", "definition": "The energy of the saddle less that of the surface before the step.", "eV": {"r²SCAN+rVV10": 0.34, "CCSD(T) on a cluster": 0.4, "HSE06-D3(BJ)": 0.34, "rev-vdW-DF2": 0.31, "RPBE": 0.37, "ωB97M-V on a cluster": 0.41}, "agreement": "The slab's 3 methods with dispersion span 0.03 eV, or 9% of r²SCAN+rVV10's value.", "zero_point_term_to_add_eV": {"r²SCAN+rVV10": -0.1}}, {"quantity": "reverse barrier", "definition": "The energy of the saddle less that of the path's end.", "eV": {"r²SCAN+rVV10": 0.92, "CCSD(T) on a cluster": 1.0, "HSE06-D3(BJ)": 0.92, "rev-vdW-DF2": 0.86, "RPBE": 0.79, "ωB97M-V on a cluster": 1.02}, "agreement": "The slab's 3 methods with dispersion span 0.06 eV, or 7% of r²SCAN+rVV10's value.", "zero_point_term_to_add_eV": {"r²SCAN+rVV10": -0.13}}, {"quantity": "largest rise", "definition": "Each method's own largest rise from one state to a later one, between the reactants and the products, among the states that it calculated. In r²SCAN+rVV10 it's from the path's end to the products apart.", "eV": {"r²SCAN+rVV10": 1.42, "CCSD(T) on a cluster": 1.45, "HSE06-D3(BJ)": 1.32, "rev-vdW-DF2": 1.32, "RPBE": 0.37, "ωB97M-V on a cluster": 1.42}, "agreement": "The slab's 3 methods with dispersion span 0.10 eV, or 7% of r²SCAN+rVV10's value.", "zero_point_term_to_add_eV": {"r²SCAN+rVV10": -0.08}}, {"quantity": "reaction energy", "definition": "The energy of the products apart less that of the surface before the step. It's negative where the step releases energy. The surface after was relaxed from this path's end, and may not be in its lowest form.", "eV": {"r²SCAN+rVV10": 0.85, "CCSD(T) on a cluster": 0.85, "HSE06-D3(BJ)": 0.75, "rev-vdW-DF2": 0.78, "RPBE": -0.06, "ωB97M-V on a cluster": 0.81}, "agreement": "The slab's 3 methods with dispersion agree on the sign, and span 0.10 eV, or 12% of r²SCAN+rVV10's value. RPBE, without dispersion, has the opposite sign to r²SCAN+rVV10.", "zero_point_term_to_add_eV": {"r²SCAN+rVV10": -0.04}}, {"quantity": "reaction energy to the lowest product found", "definition": "The same equation's energy, to the lowest product of a separate search over sites and conformers, which a learned potential proposed and DFT relaxed. No path to that product was calculated. This case's series take this value. Its route or site, before it relaxed: at an OH bonded to one Si, with that group's own hydrogen. In it O94 is bonded to Si72 and Nb101; Nb101 is bonded to O112, O128, O104, O94 and O97. It's the lower of the two in r²SCAN+rVV10, but in RPBE the product of the plain reaction energy lies lower.", "eV": {"r²SCAN+rVV10": 0.67, "HSE06-D3(BJ)": 0.54, "rev-vdW-DF2": 0.59, "RPBE": 0.15}, "agreement": "The slab's 3 methods with dispersion agree on the sign, and span 0.13 eV, or 19% of r²SCAN+rVV10's value. RPBE, without dispersion, has the same sign as r²SCAN+rVV10."}, {"quantity": "reaction energy before anything leaves", "definition": "The energy of the path's end less that of the surface before the step.", "eV": {"r²SCAN+rVV10": -0.57, "CCSD(T) on a cluster": -0.6, "HSE06-D3(BJ)": -0.57, "rev-vdW-DF2": -0.54, "RPBE": -0.42, "ωB97M-V on a cluster": -0.61}, "agreement": "The slab's 3 methods with dispersion agree on the sign, and span 0.03 eV, or 5% of r²SCAN+rVV10's value. RPBE, without dispersion, has the same sign as r²SCAN+rVV10.", "zero_point_term_to_add_eV": {"r²SCAN+rVV10": 0.04}}, {"quantity": "desorption energy of what leaves", "definition": "The energy of the products apart less that of the path's end. It includes the surface's relaxation afterwards, and no barrier to it was searched for.", "eV": {"r²SCAN+rVV10": 1.42, "CCSD(T) on a cluster": 1.45, "HSE06-D3(BJ)": 1.32, "rev-vdW-DF2": 1.32, "RPBE": 0.36, "ωB97M-V on a cluster": 1.42}, "agreement": "The slab's 3 methods with dispersion agree on the sign, and span 0.10 eV, or 7% of r²SCAN+rVV10's value. RPBE, without dispersion, has the same sign as r²SCAN+rVV10.", "zero_point_term_to_add_eV": {"r²SCAN+rVV10": -0.08}}], "rate_constants": {"about": "log₁₀ of rates in s⁻¹ over one saddle at one site, by harmonic transition-state theory. Each takes its method's energies, and r²SCAN+rVV10's quantum vibrations of the atoms that the zero-point terms cover, with those under 50 cm⁻¹ raised to that. The spread is that of the methods with dispersion. It isn't the whole error, since tunnelling, other paths, anharmonic motion and the other atoms' entropy are left out. None is given where a barrier is too low for the theory, or from a molecule that the method binds by under 3kT. They haven't been checked against measurements, and aren't rates of growth or etching.", "tables": [{"of": "From the surface before the step over the saddle. The products lie above this saddle, so the whole step can be far slower.", "rates": [{"celsius": 100, "log10_per_second": {"r²SCAN+rVV10": 8.9, "CCSD(T) on a cluster": 8.2, "HSE06-D3(BJ)": 8.9, "rev-vdW-DF2": 9.3, "RPBE": 8.6, "ωB97M-V on a cluster": 8.0}, "spread_in_decades": 1.3}, {"celsius": 200, "log10_per_second": {"r²SCAN+rVV10": 9.6, "CCSD(T) on a cluster": 9.0, "HSE06-D3(BJ)": 9.6, "rev-vdW-DF2": 9.9, "RPBE": 9.4, "ωB97M-V on a cluster": 8.9}, "spread_in_decades": 1.0}, {"celsius": 300, "log10_per_second": {"r²SCAN+rVV10": 10.1, "CCSD(T) on a cluster": 9.6, "HSE06-D3(BJ)": 10.1, "rev-vdW-DF2": 10.3, "RPBE": 9.9, "ωB97M-V on a cluster": 9.5}, "spread_in_decades": 0.8}, {"celsius": 400, "log10_per_second": {"r²SCAN+rVV10": 10.4, "CCSD(T) on a cluster": 10.0, "HSE06-D3(BJ)": 10.4, "rev-vdW-DF2": 10.6, "RPBE": 10.2, "ωB97M-V on a cluster": 9.9}, "spread_in_decades": 0.7}]}, {"of": "Backwards from the path's end over the saddle. The molecule can desorb instead, so this doesn't rank gases by how readily they react.", "rates": [{"celsius": 100, "log10_per_second": {"r²SCAN+rVV10": 1.8, "CCSD(T) on a cluster": 0.7, "HSE06-D3(BJ)": 1.8, "rev-vdW-DF2": 2.6, "RPBE": 3.5, "ωB97M-V on a cluster": 0.4}, "spread_in_decades": 2.2}, {"celsius": 200, "log10_per_second": {"r²SCAN+rVV10": 4.1, "CCSD(T) on a cluster": 3.2, "HSE06-D3(BJ)": 4.1, "rev-vdW-DF2": 4.7, "RPBE": 5.4, "ωB97M-V on a cluster": 3.0}, "spread_in_decades": 1.7}, {"celsius": 300, "log10_per_second": {"r²SCAN+rVV10": 5.5, "CCSD(T) on a cluster": 4.8, "HSE06-D3(BJ)": 5.5, "rev-vdW-DF2": 6.0, "RPBE": 6.7, "ωB97M-V on a cluster": 4.6}, "spread_in_decades": 1.4}, {"celsius": 400, "log10_per_second": {"r²SCAN+rVV10": 6.6, "CCSD(T) on a cluster": 5.9, "HSE06-D3(BJ)": 6.6, "rev-vdW-DF2": 7.0, "RPBE": 7.5, "ωB97M-V on a cluster": 5.8}, "spread_in_decades": 1.2}]}]}, "notes": ["HSE06-D3(BJ)'s exact exchange is on VASP's coarser grid (PRECFOCK = Fast). "], "states": {"about": "All of these are r²SCAN+rVV10's, unless a key names another method. An atom's number is its place in the cell, and a bonded neighbour is any atom within about 1.3 times the sum of the covalent radii, which at a saddle can be a mere contact. Energies count from the surface before the step, with any arriving gas far away. An imaginary wavenumber is from DFT's curvature along a direction that the optimiser's model gave, so its size is roughly a lower limit. A slab's gap and edges are those of the whole thin slab at its k-points, surface states and underside included, so they aren't the material's own. Where a molecule has no bound empty level, its LUMO is a state of its box. The dipole is the whole cell's, and is positive where its positive end is on top. Bader's charges are from VASP's smooth valence density, in basins that critic2 found, and in tests lay up to 0.23 e from those of our DFT code (about 6% of Si's, and 10% of H's). ", "in_order": [{"state": "the surface before the step", "is": "a minimum", "energy_eV": 0.0, "lengths_Å": {"H98–O112": 3.06, "O96–H98": 0.98, "Nb101–O112": 1.9}, "bonded_neighbours_Å": {"O96": "H98 0.98, Si72 1.64, Nb101 2.35", "H98": "O96 0.98", "Nb101": "O104 1.87, O128 1.87, O112 1.90, O97 1.99, O120 2.05, O96 2.35", "O112": "C111 1.41, Nb101 1.90"}, "bader_charges_e": {"O96": -1.49, "H98": 0.69, "Nb101": 2.85, "O112": -1.13}, "gap_eV": {"r²SCAN+rVV10": 4.33, "HSE06-D3(BJ)": 5.45}, "band_edges_from_the_vacuum_eV": {"r²SCAN+rVV10": {"highest_filled": -6.6, "lowest_empty": -2.28}, "HSE06-D3(BJ)": {"highest_filled": -7.41, "lowest_empty": -1.96}}, "dipole_e_Å": -0.14}, {"state": "the path's start", "is": "a minimum", "energy_eV": -0.01, "lengths_Å": {"H98–O112": 3.02, "O96–H98": 0.98, "Nb101–O112": 1.9}}, {"state": "the saddle", "is": "a saddle", "energy_eV": 0.34, "lengths_Å": {"H98–O112": 1.28, "O96–H98": 1.15, "Nb101–O112": 2.1}, "angles_deg": {"O96–H98–O112": 146, "Nb101–O112–H98": 77}, "imaginary_wavenumber_per_cm": 636, "bonded_neighbours_Å": {"O96": "H98 1.15, Si72 1.61, Nb101 2.25", "H98": "O96 1.15, Nb101 2.20", "Nb101": "O128 1.87, O104 1.87, O97 1.95, O120 1.97, O112 2.10, O96 2.25, H98 2.20", "O112": "C111 1.43, Nb101 2.10"}, "bader_charges_e": {"O96": -1.49, "H98": 0.64, "Nb101": 2.85, "O112": -1.19}, "gap_eV": {"r²SCAN+rVV10": 4.19, "HSE06-D3(BJ)": 5.34}, "dipole_e_Å": 0.14}, {"state": "the path's end", "is": "a minimum", "energy_eV": -0.57, "lengths_Å": {"H98–O112": 0.98, "O96–H98": 2.69, "Nb101–O112": 2.29}, "bonded_neighbours_Å": {"O96": "Si72 1.59, Nb101 1.99", "H98": "O112 0.98", "Nb101": "O104 1.87, O128 1.90, O120 1.95, O97 1.97, O96 1.99, O112 2.29", "O112": "H98 0.98, C111 1.45, Nb101 2.29"}, "bader_charges_e": {"O96": -1.47, "H98": 0.7, "Nb101": 2.87, "O112": -1.26}, "gap_eV": {"r²SCAN+rVV10": 4.42, "HSE06-D3(BJ)": 5.55}, "dipole_e_Å": 0.1}, {"state": "the surface after the step", "is": "a minimum", "bonded_neighbours_Å": {"O96": "Si72 1.60, Nb101 1.97", "Nb101": "O104 1.86, O128 1.90, O120 1.91, O97 1.94, O96 1.97"}, "bader_charges_e": {"O96": -1.45, "Nb101": 2.82}, "gap_eV": {"r²SCAN+rVV10": 4.51, "HSE06-D3(BJ)": 5.63}, "band_edges_from_the_vacuum_eV": {"r²SCAN+rVV10": {"highest_filled": -6.82, "lowest_empty": -2.31}, "HSE06-D3(BJ)": {"highest_filled": -7.64, "lowest_empty": -2.01}}, "dipole_e_Å": 0.24}, {"state": "the leaving gas", "is": "a molecule of C₂H₆O", "lengths_Å": {"H98–O112": 0.96}, "bonded_neighbours_Å": {"H98": "O112 0.96", "O112": "H98 0.96, C111 1.43"}, "bader_charges_e": {"H98": 0.61, "O112": -1.18}, "homo_lumo_gap_eV": {"r²SCAN+rVV10": 6.29, "HSE06-D3(BJ)": 6.94}}]}, "structures": {"about": "Positions in Å of the reacting groups and the atoms that hold them, with the vacuum along +z. The slab is periodic in its plane, so two bonded atoms may be printed a cell apart. The minima and saddles are r²SCAN+rVV10's.", "the path's start": "Si72 8.22 6.43 14.67; O96 8.12 4.96 15.38; O97 7.54 2.55 16.22; H98 7.80 4.28 14.75; Nb101 7.82 4.08 17.49; O104 8.16 5.76 18.25; C110 4.62 5.06 15.25; C111 4.85 4.13 16.42; O112 5.99 4.48 17.17; H113 4.57 6.10 15.58; H114 5.41 4.97 14.50; H115 3.67 4.81 14.76; H116 4.96 3.09 16.08; H117 3.99 4.16 17.10; O120 9.82 3.73 17.24; O128 7.66 2.97 19.00", "the saddle": "Si72 8.18 6.48 14.74; O96 7.90 5.20 15.67; O97 7.57 2.58 16.21; H98 6.81 5.11 16.04; Nb101 7.92 3.95 17.55; O104 8.08 5.54 18.52; C110 4.40 4.50 15.19; C111 4.88 3.97 16.53; O112 6.04 4.68 16.97; H113 4.17 5.57 15.26; H114 5.16 4.36 14.42; H115 3.50 3.98 14.88; H116 5.11 2.89 16.45; H117 4.11 4.09 17.30; O120 9.86 3.67 17.34; O128 7.53 2.77 18.94", "the path's end": "Si72 8.32 6.27 14.67; O96 8.48 4.89 15.43; O97 7.33 2.66 16.19; H98 6.28 6.00 16.52; Nb101 8.15 4.11 17.24; O104 8.51 5.71 18.15; C110 4.68 4.82 15.03; C111 4.89 4.55 16.50; O112 6.13 5.15 16.98; H113 4.56 5.89 14.83; H114 5.51 4.44 14.43; H115 3.76 4.33 14.70; H116 4.99 3.49 16.70; H117 4.08 4.96 17.11; O120 9.97 3.40 17.31; O128 7.47 3.18 18.75"}, "run_times": ["search for the lowest product with the learned potential PET-MAD and D3(BJ), 2 runs (133 to 142 atoms): 886 to 1,005 s each on 16 vCPUs (AMD EPYC).", "first guesses at the step's saddles with the learned potential PET-MAD and D3(BJ), 2 runs (133 to 142 atoms): 635 to 735 s each on 16 vCPUs (AMD EPYC).", "relaxations with a learned potential, and not DFT, 2 runs (124 to 133 atoms): 25 to 77 s each on one shared H100.", "checks of the proposed structures with the learned potential PET-MAD and D3(BJ), 3 runs (133 to 142 atoms): 82 to 206 s each on 8 vCPUs (AMD EPYC, Intel Xeon).", "search for the step's paths with the learned potential PET-MAD and D3(BJ) (133 atoms): 4,563 s on 16 vCPUs (Intel Xeon).", "searches for saddles and their ends with a learned potential, and not DFT, 3 runs (133 atoms): 22 to 188 s each on one shared H100.", "single points of a molecule or a capped cluster in HSE06-D3(BJ), ωB97M-V, r²SCAN+rVV10, in a triple-zeta basis, in PySCF, 3 runs (23 atoms): 158 to 214 s each on 16 vCPUs (AMD EPYC).", "CCSD(T) of a molecule or a capped cluster in a triple-zeta basis, with MP2 in a quadruple-zeta one, in PySCF, in which at least one calculation stopped for want of memory, 3 runs (23 atoms): 69 to 89 s each on 16 vCPUs (AMD EPYC).", "CCSD(T) of a molecule or a capped cluster in a triple-zeta basis, with MP2 in a quadruple-zeta one, in PySCF, 3 runs (23 atoms): 1,204 to 1,311 s each on 32 vCPUs (AMD EPYC).", "single points of a molecule or a capped cluster in HSE06-D3(BJ), ωB97M-V, r²SCAN+rVV10, in a triple-zeta basis, in PySCF, 2 runs (9 to 14 atoms): 29 to 85 s each on 8 vCPUs (AMD EPYC, Intel Xeon).", "CCSD(T) of a molecule or a capped cluster in a triple-zeta basis, with MP2 in a quadruple-zeta one, in PySCF (14 atoms): 433 s on 16 vCPUs (AMD EPYC).", "CCSD(T) of a molecule or a capped cluster in a triple-zeta basis, with MP2 in a quadruple-zeta one, in PySCF (9 atoms): 27 s on 8 vCPUs (Intel Xeon)."]}